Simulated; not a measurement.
{"formula": "MoFeSi", "space_group": "F-43m", "property": "lattice thermal conductivity", "of": {"temperature_K": 600}, "method": {"name": "the phonons' Boltzmann equation with three-phonon, four-phonon and isotope scattering but none by electrons, and wave-like tunnelling between branches, on forces from r²SCAN", "program": "Our DFT code, phono3py 4.13 and FourPhonon 1.3, with our own scripts for the force constants", "known_error": "In our test of r²SCAN near 300 K on 44 crystals that are bonded in three dimensions, it lay typically 13% above single crystals' measured values and 50% above polycrystals', and one in ten was off by a factor of 2. None of those was a metal or a magnet, or held hydrogen."}, "notes": ["The conductivity is a mean over directions, for the perfect lattice as it is at 0 K, whether or not that survives to this temperature.", "The force constants were fitted to the forces in 78 randomly displaced supercells, without the long-range forces of Born charges, which need a gap.", "In r²SCAN the crystal has no gap, or one of under 0.1 eV. Heat that electrons carry, which is most of a good metal's, is left out, and so is their scattering of phonons. In our test, InAs, InSb and black phosphorus, whose calculated gaps are under 0.1 eV, came within 13% of their measured conductivities. Cu, TiC and θ-TaN came within 15% of the lattice's part in published calculations that have that scattering, but W was 4 times as high. Al was about 2 to 3.5 times as high as published even without it. TiN, HfN, TaC and NbC, which were checked for their high values, were 4 to 9 times as high as published lattice parts.", "The strongest bonds set the cubic forces' share, which says little of a loosely held atom.", "The carriers' medians are weighted by the heat that each mode carries, and that of the free path needn't be the product of the other two. These medians follow whichever modes still carry the heat, so more scattering can raise them.", "Branches are counted from the lowest at each wavevector.", "The phonons' mesh has 4,913 wavevectors, and a listed mode's share of the heat is that of all its equivalent wavevectors together. The modes nearest Γ also stand for the longer waves that the mesh misses, so their shares, and those of the lowest frequencies, depend on the mesh.", "The grains' walls are taken to scatter every phonon.", "The crystal is taken as perfectly ordered, and any mixing of its elements on one kind of site, as in a solid solution, would usually lower the conductivity, and greatly if their masses differ widely.", "The heat capacity and the diffusivity too are the vibrations' alone.", "The supercells' electrons are smeared by 0.2 eV, which weakens any anomaly that comes from the Fermi surface.", "Wavevectors q are in the reciprocal axes of the conventional cell.", "The remaining notes are on the crystal's structure and ground state.", "r²SCAN puts the magnetic metals Cr, Fe and Co too low in energy beside many of their compounds, so one that has been made can seem unstable, most of all where that element is among its competing phases."], "caution": "The crystal's structure or ground state is in some doubt; see the notes after the results.", "structure": {"cell": {"a": 5.502}, "sites": [["Mo", "4a", 0, 0, 0], ["Fe", "4c", 0.25, 0.25, 0.25], ["Si", "4b", 0.5, 0.5, 0.5]], "relaxed_in": "r²SCAN", "starting_structure": "a calculated one from the Open Quantum Materials Database"}, "values": {"conductivity_W_per_m_K": 19, "isotopically_pure_conductivity_W_per_m_K": 20, "conductivity_in_100_nm_grains_W_per_m_K": 13, "frequency_below_which_heat_is_carried_in_100_nm_grains_cm-1": {"50%": 148, "90%": 282}, "percent_of_heat_by_the_lowest_three_branches_in_100_nm_grains": 82, "lattice_thermal_diffusivity_mm2_per_s": 6.7, "isochoric_heat_capacity_MJ_per_m3_K": 2.87, "heat_carriers": {"median_free_path_nm": 27, "median_speed_km_per_s": 3.8, "median_lifetime_ps": 7.1, "percent_of_heat_capacity_that_carries_half_the_heat": 3.1}, "frequency_below_which_heat_is_carried_cm-1": {"50%": 128, "90%": 264}, "percent_of_heat_by_frequency_cm-1": {"0 to 50": 17, "50 to 100": 18, "100 to 150": 27, "150 to 200": 19, "200 to 250": 6, "250 to 300": 6, "300 to 350": 4, "over 350": 2}, "percent_of_heat_by_branch": {"1": 27, "2": 28, "3": 32, "4": 3, "5": 3, "6": 4, "7 to 9": 2}, "modes_that_carry_the_most_heat": [{"branch": 3, "at": "q = (1/17, 1/17, 1/17)", "equivalent_wavevectors": 8, "frequency_cm-1": 47, "speed_km_per_s": 7.5, "lifetime_ps": 64, "percent_of_heat": 5.6}, {"branch": 3, "at": "q = (2/17, 0, 0)", "equivalent_wavevectors": 6, "frequency_cm-1": 55, "speed_km_per_s": 7.5, "lifetime_ps": 40, "percent_of_heat": 2.5}, {"branch": 2, "at": "q = (1/17, 1/17, 1/17)", "equivalent_wavevectors": 8, "frequency_cm-1": 26, "speed_km_per_s": 4.2, "lifetime_ps": 84, "percent_of_heat": 2.3}, {"branch": 1, "at": "q = (1/17, 1/17, 1/17)", "equivalent_wavevectors": 8, "frequency_cm-1": 26, "speed_km_per_s": 4.2, "lifetime_ps": 84, "percent_of_heat": 2.3}, {"branch": 3, "at": "q = (3/17, 1/17, 1/17)", "equivalent_wavevectors": 24, "frequency_cm-1": 89, "speed_km_per_s": 7.0, "lifetime_ps": 13, "percent_of_heat": 2.2}, {"branch": 3, "at": "q = (2/17, 2/17, 0)", "equivalent_wavevectors": 12, "frequency_cm-1": 76, "speed_km_per_s": 7.2, "lifetime_ps": 15, "percent_of_heat": 1.4}, {"branch": 3, "at": "q = (5/17, 3/17, 1/17)", "equivalent_wavevectors": 48, "frequency_cm-1": 148, "speed_km_per_s": 5.8, "lifetime_ps": 7.6, "percent_of_heat": 1.4}, {"branch": 1, "at": "q = (2/17, 0, 0)", "equivalent_wavevectors": 6, "frequency_cm-1": 30, "speed_km_per_s": 4.1, "lifetime_ps": 77, "percent_of_heat": 1.4}], "heat_capacity_weighted_anharmonic_linewidth_percent_of_frequency": 0.77, "cubic_forces_at_classical_thermal_displacements_percent_of_harmonic": 14, "four_phonon_percent_of_heat_carrying_phonons_scattering": 4, "tunnelling_percent_of_conductivity": 0}, "ground_state": {"method": "r²SCAN", "program": "our DFT code", "energy_above_hull_meV_per_atom": 110, "magnetic_order": "none"}, "repeats": [{"of": "the phonons' Boltzmann equation", "report": ["Lattice thermal conductivity at 600 K: 19.0 W/(m K), as a mean over directions. phono3py solved the phonons' Boltzmann equation with three-phonon and isotope scattering, and FourPhonon's rates of four-phonon scattering. The force constants were fitted to the forces of VASP's r²SCAN in 78 randomly displaced supercells, without the long-range forces of Born charges, which need a gap. VASP repeated the displaced supercells, on our DFT code's structure, and its restoring forces differ by 0.6%. The whole fit was made again, to its forces alone.", "In r²SCAN the crystal has no gap, or one of under 0.1 eV. Heat that electrons carry, which is most of a good metal's, is left out, and so is their scattering of phonons. In our test, InAs, InSb and black phosphorus, whose calculated gaps are under 0.1 eV, came within 13% of their measured conductivities. Cu, TiC and θ-TaN came within 15% of the lattice's part in published calculations that have that scattering, but W was 4 times as high. Al was about 2 to 3.5 times as high as published even without it. TiN, HfN, TaC and NbC, which were checked for their high values, were 4 to 9 times as high as published lattice parts.", "The heat capacity is 2.86 MJ/(m³ K). In displacements as large as classical thermal motion's, the cubic forces are 14% of the harmonic ones. The strongest bonds set that figure, which says little of a loosely held atom. Over all the modes, most of which carry little heat, the phonons' widths are on average 0.8% of their frequencies. Four-phonon collisions make 4% of the scattering of those that carry the heat.", "Half of the heat is carried by phonons below 128 cm⁻¹, and nine tenths below 266, in a spectrum that reaches 435. Half is carried by free paths of over 27 nm, in modes that hold 3.1% of the heat capacity. Half is carried by phonons that are faster than 3.8 km/s, and half by those that live longer than 7.1 ps. These medians follow whichever modes still carry the heat, so more scattering can raise them.", "It would be 5% higher without four-phonon scattering, 5% higher with one isotope of each element, and 1% lower by relaxation times, which treat every collision as resisting the flow. Tunnelling between modes gives under 0.5% of it. Our own correction for the longest sound waves, which phono3py's mesh samples poorly, gives 7% of it. In grains of 100 nm, whose walls scatter every phonon, it is 12.9 W/(m K), or 68% as much.", "Any Born charges are our DFT code's, and the same programs solved the Boltzmann equation for both."], "run_times": {"this_calculation": ["phono3py and FourPhonon, phonon Boltzmann transport with three-phonon scattering and randomly sampled four-phonon processes, after a fit of force constants to given forces (3 atoms, 4,913 three-phonon q-points): 98 s on 16 vCPUs (AMD EPYC)."]}}], "notes_on_the_results": {"notes": ["The conductivity would be 5% higher without four-phonon scattering, and 1% lower in the relaxation-time approximation.", "Our own correction for the longest sound waves, which phono3py's mesh samples poorly, gives 7% of the conductivity.", "By the fitted force constants, the lowest optical mode at Γ is 278 cm⁻¹, with 47% of its kinetic energy on Mo, 35% on Fe and 18% on Si; and the lowest mode of the waves that double the cell, at L, is 171 cm⁻¹, moving the atoms mostly across the wavevector, with 67% of its kinetic energy on Mo and 29% on Fe. A mode can be low because its atoms are heavy, so these shares needn't show which atom is held most loosely.", "A separate calculation of its harmonic spectrum, by frozen waves, found no imaginary mode at its own wavevectors.", "The remaining notes are on the crystal's structure and ground state.", "The crystal lies 110 meV per atom above another structure of this formula, one from our own calculations in space group Cmcm.", "The ground state's bands, in r²SCAN, touch or overlap only slightly, and that functional can close a real gap."]}, "run_times": {"this_property": ["Our DFT code, r²SCAN single point, 78 runs: from 7 s (18 atoms, 84 k-points) to 64 s (30 atoms, 100 k-points) on 16 vCPUs, summing to 27 min.", "Our DFT code, r²SCAN single point, 4 runs (18 atoms, 4×4×4 k-mesh): 49 to 68 s each on 4 vCPUs (Intel Xeon), summing to 3.6 min.", "phono3py and FourPhonon, phonon Boltzmann transport with three-phonon scattering and randomly sampled four-phonon processes, after a fit of force constants to given forces (3 atoms, 4,913 three-phonon q-points): 79 s on 16 vCPUs (AMD EPYC)."]}}